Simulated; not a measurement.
{"formula": "K2TlRuCl6", "space_group": "P-1", "property": "band gap", "method": {"name": "HSE06, without phonons or spin–orbit coupling", "program": "dft", "known_error": "In our one test on a magnet of a 4d or 5d metal HSE06's gap was about 2 eV wider than the measured one, and in 44 magnetic insulators of 3d metals it missed by 0.7 eV on average."}, "notes": ["Whether the gap is direct is judged in the zone of the magnetic cell, which is twice as large as the crystal's primitive cell and folds its bands.", "Spin–orbit coupling, which is left out, may narrow this gap.", "In our tests on 202 insulators with thallium, it took 0.15 eV off the gap in the median, and up to 1.0.", "An atomic sphere holds only a third to three quarters of a 4d or 5d ion's spin.", "The remaining notes are on the crystal's structure and ground state.", "The magnetic orders were compared without spin–orbit coupling, which is strong on Ru, and can change which is lowest.", "r²SCAN+rVV10 can choose the wrong magnetic order, or give one to a crystal that really has none."], "values": {"band_gap_eV": 1.96, "gap_type": "indirect", "least_direct_gap_eV": 2.03, "band_gap_with_spin_orbit_eV": null, "sizes_of_the_largest_moments_within_atomic_spheres_μB": {"Ru": 0.75}}, "structure": {"cell": {"a": 6.794, "b": 7.039, "c": 7.55, "alpha": 63.88, "beta": 63.53, "gamma": 64.48}, "sites": [["K", "2i", 0.2664, 0.2269, 0.2732], ["Tl", "1a", 0, 0, 0], ["Ru", "1h", 0.5, 0.5, 0.5], ["Cl", "2i", 0.1774, 0.372, 0.6518], ["Cl", "2i", 0.2758, 0.7941, 0.6526], ["Cl", "2i", 0.3922, 0.7276, 0.1947]], "relaxed_in": "r²SCAN+rVV10", "starting_structure": "a calculated one from the Alexandria database"}, "ground_state": {"method": "r²SCAN+rVV10", "program": "dft", "energy_above_hull_meV_per_atom": 47, "band_gap_eV": 0.53, "band_gap_with_spin_orbit_eV": 0.49, "magnetic_order": "antiferromagnetic"}, "notes_on_the_results": {"notes": ["HSE06 with spin–orbit coupling isn't set up here for magnets. The change that the coupling makes in r²SCAN+rVV10 would leave a gap of 1.92 eV, but what it does to this partly filled shell there needn't hold in HSE06.", "The remaining notes are on the crystal's structure and ground state.", "The crystal's relaxation began in space group R-3 with 10 atoms in the primitive cell, and didn't keep that symmetry."]}, "run_times": {"this_property": ["HSE06 single point with band energies (20 atoms, 18 k-points, bands at 7 k-points, spin-polarised): 79 s on 32 vCPUs (Intel Xeon)."]}}